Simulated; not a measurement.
{"formula": "RuV2Te6", "space_group": "C2/c", "property": "altermagnetism and spin splitting", "method": {"name": "r²SCAN+rVV10", "program": "dft", "known_error": "Its classing of a given order agreed with a second analysis for all 137 antiferromagnets in our tests, so it is as sure as the calculated order and structure."}, "notes": ["The values leave out spin–orbit coupling.", "The remaining notes are on the crystal's structure and ground state.", "r²SCAN+rVV10 can give a metal moments that are too large, or that the real one lacks, and can choose the wrong order."], "structure": {"cell": {"a": 11.689, "b": 13.682, "c": 6.474, "beta": 95.46}, "sites": [["Ru", "4e", 0, 0.044, 0.25], ["V", "8f", 0.2466, 0.0018, 0.2045], ["Te", "8f", 0.0879, 0.426, 0.0168], ["Te", "8f", 0.1041, 0.1124, 0.9334], ["Te", "8f", 0.1832, 0.149, 0.4335]], "relaxed_in": "r²SCAN+rVV10", "starting_structure": "a calculated one from the Alexandria database"}, "values": {"is_altermagnet": false, "largest_spin_moment_within_a_sphere_μB": 1.83, "best_other_order_less_best_altermagnet_meV_per_magnetic_atom": -84}, "ground_state": {"method": "r²SCAN+rVV10", "program": "dft", "energy_above_hull_meV_per_atom": 206, "magnetic_order": "antiferromagnetic"}, "notes_on_the_results": {"notes": ["In the calculated order, spins are parallel out to 3.24 Å, and opposed in all of the V–V pairs at 5.85 Å and in all at 5.90 Å. The real crystal's pattern can be another.", "It isn't an altermagnet, since a translation takes one spin's atoms to the other's, which makes the two spins' bands the same at every k-point. Of the orders that were searched, the best altermagnet lies 84 meV per V higher. That compares the best order of each sort on the structure and k-points of the search's rougher runs, and so leaves out what each gains by relaxing."]}}